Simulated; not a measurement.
{"formula": "C10H9NO5S", "space_group": "P-1", "property": "band gap", "method": {"name": "HSE06, without phonons or spin–orbit coupling, but for the values that name the coupling", "program": "dft", "known_error": "In our tests on crystals of molecules or rare-gas atoms, HSE06's gap was 2 to 4.6 eV narrower than our G₀W₀'s and 3.8 narrower than one measured band gap, though 0.3 above one edge of absorption."}, "notes": ["Coordinates of k are in the reciprocal axes of the conventional cell."], "values": {"band_gap_eV": 4.72, "gap_type": "direct", "valence_top_at": "zone-boundary point k = (0.5, 0, −0.5)", "conduction_bottom_at": "zone-boundary point k = (0.5, 0, −0.5)", "least_direct_gap_eV": 4.72, "band_gap_with_spin_orbit_eV": 4.72}, "structure": {"cell": {"a": 7.717, "b": 8.198, "c": 8.7, "alpha": 104.74, "beta": 100.57, "gamma": 94.51}, "sites": [["C", "2i", -0.0002, 0.2658, 0.1807], ["C", "2i", 0.05, 0.754, 0.2564], ["C", "2i", 0.0548, 0.2985, 0.0359], ["C", "2i", 0.0726, 0.7705, 0.1068], ["C", "2i", 0.1099, 0.3354, 0.7397], ["C", "2i", 0.2147, 0.384, 0.0305], ["C", "2i", 0.2408, 0.4016, 0.8811], ["C", "2i", 0.2486, 0.9037, 0.7601], ["C", "2i", 0.3546, 0.7781, 0.6698], ["C", "2i", 0.4772, 0.2655, 0.5318], ["H", "2i", 0.1315, 0.3549, 0.6257], ["H", "2i", 0.153, 0.8067, 0.3649], ["H", "2i", 0.1461, 0.9364, 0.6725], ["H", "2i", 0.3166, 0.4332, 0.1404], ["H", "2i", 0.337, 1.021, 0.8275], ["H", "2i", 0.363, 0.4705, 0.8741], ["H", "2i", 0.3576, 0.2765, 0.4486], ["H", "2i", 0.4465, 0.2005, 0.6197], ["H", "2i", 0.4497, 0.6084, 0.4078], ["O", "2i", 0.078, 0.3151, 0.3216], ["O", "2i", 0.2888, 0.0538, 0.1433], ["O", "2i", 0.381, 0.6432, 0.6945], ["O", "2i", 0.4114, 0.7834, 0.0837], ["O", "2i", 0.4128, 0.8399, 0.5583], ["N", "2i", 0.1631, 0.8379, 0.8697], ["S", "2i", 0.2596, 0.8738, 0.0666]], "relaxed_in": "r²SCAN+rVV10", "starting_structure": "a measured one from the Crystallography Open Database"}, "ground_state": {"method": "r²SCAN+rVV10", "program": "dft", "energy_above_hull_meV_per_atom": 265, "band_gap_eV": 3.78, "magnetic_order": "none"}, "notes_on_the_results": {"notes": ["The valence bands are as high at Γ, to within 0.01 eV.", "Spin–orbit coupling doesn't change the gap in r²SCAN on this structure, and so is taken not to change HSE06's.", "The remaining notes are on the crystal's structure and ground state.", "Its volume ends 5% smaller than in the measured structure from which it began. The calculation leaves out thermal and zero-point expansion."]}, "run_times": {"this_property": ["HSE06 single point with band energies (52 atoms, 18 k-points, bands at 8 k-points): 28 s on 32 vCPUs (AMD EPYC).", "r²SCAN single point, 2 runs (52 atoms): 8 s (18 k-points) and 25 s (96 k-points) on 16 vCPUs (AMD EPYC).", "r²SCAN single point with band energies, 2 runs (52 atoms, 18 k-points): 14 s (bands at 37 k-points) and 30 s (bands at 94 k-points) on 16 vCPUs (AMD EPYC).", "r²SCAN+SOC single point with band energies (52 atoms, 18 k-points, with a search for the band edges over many further k-points): 27 s on 16 vCPUs (AMD EPYC).", "Together these used 43 vCPU-minutes.", "Of these, the runs added for a study of the band edges with spin–orbit coupling (methods run: r²SCAN, r²SCAN+SOC) used 28 vCPU-minutes.", "A calculation may also rest on runs that weren't added for it."]}}